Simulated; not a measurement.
{"formula": "Hf2Pd2AlSb", "space_group": "I-42d", "property": "point defect", "of": {"defect": "N on Sb's site"}, "method": {"name": "DD-RSH-CAM supercell at one k-point, with the atoms held where r²SCAN left them after a search in PBEsol, and corrected for its size", "program": "VASP 6.6.1, with our DFT code for the band gap and the permittivities, and pydefect 0.10.1 for the correction"}, "notes": ["Charges from +2 to −4 were calculated, in a supercell of 60 atoms whose images lie 11.7 Å apart. There, at one mean-value k-point, away from Γ, VASP relaxed 29 defect structures with PBEsol, and then, with r²SCAN, the best at each charge that the defect held. A relaxation stops, often at its first step in the second functional, once it is predicted to gain under 4 meV more in the first or 8 meV in the second, and that gain is counted. One that runs out of steps may have up to 50 meV left. The size correction (after Kumagai and Oba) uses a static permittivity of 22 to 23 by axis.", "This method has missed carriers that trap themselves on low-spin Co in its oxides, so it may miss one on Pd here, and a level near a band edge may in truth be deeper.", "The remaining notes are on the crystal's structure and ground state.", "In an intermetallic compound, boride, carbide or silicide of a transition metal, the gap in r²SCAN can be too wide as well as too narrow."], "caution": "Some of these results are doubtful; see the notes after them.", "structure": {"cell": {"a": 6.245, "c": 12.492}, "sites": [["Hf", "8c", 0, 0, 0.2449], ["Pd", "8d", 0.2425, 0.25, 0.125], ["Al", "4a", 0, 0, 0], ["Sb", "4b", 0, 0, 0.5]], "relaxed_in": "r²SCAN", "starting_structure": "a calculated one from the Open Quantum Materials Database"}, "values": {"host_band_gap_eV": 0.51, "stable_charges": null, "transition_levels": [{"charges": "0/-1", "above_valence_band_eV": null, "below_conduction_band_eV": null}]}, "ground_state": {"method": "r²SCAN", "program": "our DFT code", "energy_above_hull_meV_per_atom": 0, "magnetic_order": "none"}, "notes_on_the_results": {"notes": ["VASP then ran DD-RSH-CAM on four of the defect's structures and on the perfect cell, with the atoms held. Those are the states that were stable in r²SCAN or might become so, and the hybrid hasn't tested any other charge. The valence-band top is the perfect cell's highest level, moved by r²SCAN's step from its k-point to the true top, and the gap of 0.5 eV is DD-RSH-CAM's by our DFT code. These values leave out spin–orbit coupling, which narrows the ground state's gap by 0.02 eV. DD-RSH-CAM's share of exact exchange falls from 100% at short range to 6% at long range, which is the inverse of the crystal's electronic permittivity, and is half way between at 0.4 Å. Where a band edge is made of d levels whose shell isn't full, DD-RSH-CAM's gap can be far too wide: by 1 to 3 eV in the monoxides from MnO to NiO (Liu et al., 2020, J. Phys.: Condens. Matter 32, 015502). In our tests it is 0.7 eV too wide in TiO₂, whose shell is empty, and in LiCoO₂, whose cobalt has no moment, it is 6.5 eV where HSE06 gives 4.2.", "A carrier is widely spread in the hybrid. In so small a cell its exchange with itself and the size correction then make its level too deep, so that isn't settled.", "As the Fermi level rises through the gap, the defect's charge seems to go from 0 to −1. (0/−1) isn't settled, and came out 0.08 eV above the valence-band top and 0.43 eV below the conduction-band bottom. No positive state was found to be stable in the gap.", "Counting from the valence-band top, the study from r²SCAN's energies, in HSE06's gap of 0.7 eV, has (0/−1) not settled.", "At a charge of 0, it has 3 Hf at 2.06 to 2.20 Å and 2 Pd at 2.77 Å, where Sb had 4 Pd at 2.73 Å and 6 Hf at 3.12 to 3.19 Å (of which 3 Hf are now 4.10 to 4.35 Å away and 2 Pd are now 2.95 to 4.16 Å away), and lies 1.4 Å off the site. At a charge of −1, with one unpaired electron and 61% of the atoms' spin on four Hf and one Pd, it has 2 Hf at 2.02 to 2.05 Å, 1 Al at 2.06 Å and 1 Pd at 2.08 Å, where Sb had 4 Pd at 2.73 Å and 6 Hf at 3.12 to 3.19 Å (of which 4 Hf are now 3.73 to 5.22 Å away and 3 Pd are now 3.61 to 4.86 Å away), and lies 2.4 Å off the site.", "At a charge of −1 a carrier has a wide orbital, which in so small a cell gains up to 0.10 eV too much by exchange with itself, so it may be bound that much less.", "At a charge of −1 it has moved so far that it is really an interstitial beside a vacancy. An electron that might trap itself beside it wasn't sought. Only the nearest neighbours are listed, so longer bonds may be left out."], "on_the_method": {"known_error": "This sort of defect wasn't checked systematically, but donors' levels deeper than 0.1 eV were 0.4 eV from measured ones on average, and anion vacancies' 0.2 eV."}}, "run_times": {"this_property": ["Our DFT code, r²SCAN DFPT permittivity and Born charges with their ground state (12 atoms, 147 k-points, further k-points of its own for the field's response): 44 s on 16 vCPUs (AMD EPYC).", "Our DFT code, RPA@r²SCAN dielectric matrix at one q-point with its ground state (12 atoms, 4 k-points, 1,016 empty bands, 150 eV screening cutoff): 78 s on 16 vCPUs (Intel Xeon).", "Our DFT code, DD-RSH-CAM single point (12 atoms, 75 k-points): 97 s on 16 vCPUs (Intel Xeon).", "Our DFT code, DD-RSH-CAM's screened stand-in single point with band energies (12 atoms, 75 k-points, bands at 5 k-points): 2.8 min on 16 vCPUs (Intel Xeon).", "Our DFT code, r²SCAN single point (12 atoms, 36 k-points): 18 s on 4 vCPUs (Intel Xeon).", "Our DFT code, HSE06 single point with band energies (12 atoms, 75 k-points, bands at 5 k-points): 4.8 min on 16 vCPUs (Intel Xeon).", "Our DFT code, r²SCAN single point with band energies (12 atoms, 75 k-points, bands at 4 k-points): 27 s on 4 vCPUs (Intel Xeon).", "Our DFT code, r²SCAN DFPT Γ-point phonons, permittivity and Born charges with their ground state (12 atoms, 147 k-points, further k-points of its own for the field's response): 4.9 min on 16 vCPUs (Intel Xeon).", "pydefect, finite-size charge corrections, 35 runs: 2 s each on 4 vCPUs (Intel Xeon), summing to 70 s.", "Its runs, timed or not, include those on the perfect crystal, and the semilocal search for the defect's structures."]}}